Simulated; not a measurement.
{"series": "HCOOH* + F* → HCOO* + HF* on Mo(321)", "what_changes": "the layer that covers the face", "about": "These values are gathered from the members' own records, and the series may have further members that aren't given here. A pair of members is compared in the methods that have both. The methods disagree on it if two put it in opposite orders, each by more than any stated margin, and it's otherwise too close to tell if one is within that margin. Signs are counted likewise. A percentage is null where the mean size is within the margin. Agreement between methods doesn't show that they're right.", "quantities": [{"quantity": "the top above the reactants, in eV", "methods_and_checks": ["Plane-wave PAW DFT. rev-vdW-DF2 made the structures and vibrations, from starts that learned potentials proposed, and r²SCAN+rVV10, optB88-vdW and RPBE are single points on those structures. optB88-vdW is close kin to rev-vdW-DF2, so their agreement shows little. RPBE has no dispersion, so it binds large fragments too weakly, to the slab and to each other. A star marks what is adsorbed. Energies are electronic, with no zero-point energy unless they say so. PET-MAD ran with D3 dispersion. A covered cell keeps its whole layer, and no barrier to getting through that is counted. Against 15 barriers of small molecules on Ru, Rh, Ir and NiAl, derived from measurements (three are those of functionals that match molecular beams, one of them RPBE), the mean absolute error was 0.41 eV (46% of the mean size) in rev-vdW-DF2, 0.50 (55%) in r²SCAN+rVV10, 0.35 (39%) in optB88-vdW and 0.16 (18%) in RPBE. On average rev-vdW-DF2 put the 7 from the gas 0.56 eV (77%) too low, the 5 splittings on the surface 0.29 eV (31%) too low and the 3 recombinations 0.28 eV (22%) too high. In rev-vdW-DF2, 29 differences between them of over 0.2 eV (0.87 on average) were 58% off, and 86% had the right sign. So rev-vdW-DF2 missed our pass mark (0.2 eV and 25%, with differences under 50% off and 85% right in sign). RPBE met it. Trends between faces are barely tested. No measured case had a halogen, a precursor or a large ligand, or was on Mo or a silicide. That check is of clean faces. Among spectators only two values were checked, water's binding among O on Ru and CO's barrier to burning among O on Rh (with 0.44 of a layer, against the measured 0.5), and the mean absolute error was 0.18 eV (20% of the mean size) in rev-vdW-DF2, 0.33 (37%) in r²SCAN+rVV10, 0.18 (21%) in optB88-vdW and 0.27 (30%) in RPBE. These are too few for a pass."], "members": [{"member": "none", "rev-vdW-DF2": 0.74, "r²SCAN+rVV10": 0.86, "optB88-vdW": 0.76, "RPBE": 1.07}, {"member": "F*, 12 in the cell, or 10.8 a nm²", "rev-vdW-DF2": 0.75, "r²SCAN+rVV10": 0.72, "optB88-vdW": 0.85, "RPBE": 1.21}], "agreement": {"margin": 0.05, "all methods but RPBE": {"on_each_member's_sign": {"agree": 2, "disagree": 0}, "on_each_pair's_order": {"agree": 0, "disagree": 1}}, "all methods": {"on_each_member's_sign": {"agree": 2, "disagree": 0}, "on_each_pair's_order": {"agree": 0, "disagree": 1}}, "r²SCAN+rVV10 against rev-vdW-DF2": {"on_each_member's_sign": {"agree": 2, "disagree": 0}, "on_each_pair's_order": {"agree": 0, "disagree": 0, "too_close_to_tell": 1}, "mean_difference": 0.045, "mean_absolute_difference_as_percent_of_the_mean_size": 10.1, "mean_absolute_difference_in_changes_between_members_as_percent_of_their_mean_size": null}, "optB88-vdW against rev-vdW-DF2": {"on_each_member's_sign": {"agree": 2, "disagree": 0}, "on_each_pair's_order": {"agree": 0, "disagree": 0, "too_close_to_tell": 1}, "mean_difference": 0.06, "mean_absolute_difference_as_percent_of_the_mean_size": 8.1, "mean_absolute_difference_in_changes_between_members_as_percent_of_their_mean_size": null}, "RPBE against rev-vdW-DF2": {"on_each_member's_sign": {"agree": 2, "disagree": 0}, "on_each_pair's_order": {"agree": 0, "disagree": 0, "too_close_to_tell": 1}, "mean_difference": 0.395, "mean_absolute_difference_as_percent_of_the_mean_size": 53.0, "mean_absolute_difference_in_changes_between_members_as_percent_of_their_mean_size": null}}}]}